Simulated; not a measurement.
{"formula": "La8CoIn2", "space_group": "C2/m", "property": "electric field gradients and quadrupole couplings", "method": {"name": "r²SCAN", "program": "dft", "known_error": "In our tests on 74 crystals, none a known magnet or with a U, 83 quadrupole couplings lay typically 10% from the measured ones, but small ones can be far off, and in four salts with nearly degenerate d orbitals Fe's Mössbauer splittings were mostly 1.6 to 3 times too large."}, "notes": ["The gradients are for atoms at rest. Vzz is the tensor's principal value of largest size. A coupling is the size of eQVzz/h, for the isotope's tabulated quadrupole moment Q (Stone, IAEA, INDC(NDS)-0833, 2021). A site's number counts its element's sites in the structure's order.", "Spin–orbit coupling is left out, which can move the gradients at and beside In. In our tests it moved some heavy elements' by next to nothing, and Bi's in Bi₂Se₃ by over half.", "The gradients are those of the magnetic state, whose order, uneven filling of the orbitals or slight distortion can give a site a gradient or an asymmetry that the structure's symmetry forbids. Where it makes a site's atoms differ, the largest is given. An NQR line leaves out the hyperfine field of that order, which would split it.", "The remaining notes are on the crystal's structure and ground state.", "r²SCAN puts the magnetic metals Cr, Fe and Co too low in energy beside many of their compounds, so one that has been made can seem unstable, most of all where that element is among its competing phases.", "r²SCAN can give a metal moments that are too large, or that the real one lacks, and can choose the wrong order."], "caution": "Some of these results are doubtful; see the notes after them.", "structure": {"cell": {"a": 18.94, "b": 5.657, "c": 6.919, "beta": 112.07}, "sites": [["La", "4i", 0.0873, 0, 0.379], ["La", "4i", 0.1448, 0, 0.9189], ["La", "4i", 0.2848, 0, 0.7567], ["La", "4i", 0.4979, 0, 0.214], ["Co", "2a", 0, 0, 0], ["In", "4i", 0.3273, 0, 0.3177]], "relaxed_in": "r²SCAN", "starting_structure": "a calculated one from the Alexandria database"}, "values": {"sites": {"La1": {"Vzz_1e21_V_per_m2": 6.8, "asymmetry": 0.56, "isotope": "139La", "quadrupole_coupling_size_MHz": 33.9, "highest_NQR_line_MHz": 7.02}, "La2": {"Vzz_1e21_V_per_m2": 8.97, "asymmetry": 0.42, "isotope": "139La", "quadrupole_coupling_size_MHz": 44.7, "highest_NQR_line_MHz": 9.4}, "La3": {"Vzz_1e21_V_per_m2": -6.35, "asymmetry": 0.8, "isotope": "139La", "quadrupole_coupling_size_MHz": 31.6, "highest_NQR_line_MHz": 6.31}, "La4": {"Vzz_1e21_V_per_m2": -10.7, "asymmetry": 0.23, "isotope": "139La", "quadrupole_coupling_size_MHz": 53.2, "highest_NQR_line_MHz": 11.3}, "Co": {"Vzz_1e21_V_per_m2": 9.88, "asymmetry": 0.36, "isotope": "59Co", "quadrupole_coupling_size_MHz": 100, "highest_NQR_line_MHz": 21.2}, "In": {"Vzz_1e21_V_per_m2": 5.33, "asymmetry": 0.9, "Vzz_axis": "towards a neighbouring La", "isotope": "115In", "quadrupole_coupling_size_MHz": 99.5, "highest_NQR_line_MHz": 15.4}}}, "ground_state": {"method": "r²SCAN", "program": "dft", "energy_above_hull_meV_per_atom": 23, "magnetic_order": "antiferromagnetic"}, "notes_on_the_results": {"notes": ["By Löwdin's projections, In's p orbital along the axis of Vzz holds 0.80 electrons, and the two across it 0.80 each on average. These counts move charge from anions to cations, so they compare only between sites with like neighbours, and to about 0.03 electron. In our tests an imbalance of under 0.2 electron followed the gradient poorly.", "At La1, La2, La3, La4 and Co, a coarser mesh of k-points may change the gradient by up to a quarter, or by 0.04 × 10²¹ V/m² where it is small.", "Where the asymmetry is near 1, Vzz's sign and axis say little."]}, "run_times": {"this_property": ["r²SCAN single point with electric field gradients, 2 runs (22 atoms, spin-polarised): 3.6 min (120 k-points) and 6.4 min (280 k-points) on 16 vCPUs (AMD EPYC).", "r²SCAN single point (22 atoms, 120 k-points, spin-polarised): 4.1 min on 16 vCPUs (AMD EPYC).", "Together these used 3.8 vCPU-hours."]}}